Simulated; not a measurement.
{"formula": "Zr4SnGeC2", "space_group": "P-6m2", "property": "electric field gradients and quadrupole couplings", "method": {"name": "r²SCAN", "program": "dft", "known_error": "In our tests on 74 crystals, 83 quadrupole couplings of various elements lay typically 10% from the measured ones, and within 25% four times in five, though small ones can be far off."}, "notes": ["The gradients are for atoms at rest. Vzz is the tensor's principal value of largest size. A coupling is the size of eQVzz/h, for the isotope's tabulated quadrupole moment Q (Stone, IAEA, INDC(NDS)-0833, 2021). A site's number counts its element's sites in the structure's order.", "Spin–orbit coupling is left out, which can move the gradients at and beside Sn. In our tests it moved some heavy elements' by next to nothing, and Bi's in Bi₂Se₃ by over half.", "At Zr1, Zr2, Sn and C, a coarser mesh of k-points may change the gradient by up to a quarter, or by 0.04 × 10²¹ V/m² where it is small."], "structure": {"cell": {"a": 3.362, "c": 14.15}, "sites": [["Zr", "2g", 0, 0, 0.3492], ["Zr", "2h", "1/3", "2/3", 0.1711], ["Sn", "1a", 0, 0, 0], ["Ge", "1d", "1/3", "2/3", 0.5], ["C", "2i", "2/3", "1/3", 0.2599]], "relaxed_in": "r²SCAN", "starting_structure": "a calculated one from the Open Quantum Materials Database"}, "values": {"sites": {"Zr1": {"Vzz_1e21_V_per_m2": 1.12, "asymmetry": 0.0, "isotope": "91Zr", "quadrupole_coupling_size_MHz": 4.76, "highest_NQR_line_MHz": 1.43}, "Zr2": {"Vzz_1e21_V_per_m2": 3.51, "asymmetry": 0.0, "isotope": "91Zr", "quadrupole_coupling_size_MHz": 14.9, "highest_NQR_line_MHz": 4.48}, "Sn": {"Vzz_1e21_V_per_m2": -32.0, "asymmetry": 0.0}, "Ge": {"Vzz_1e21_V_per_m2": -21.0, "asymmetry": 0.0, "Vzz_axis": "along c", "isotope": "73Ge", "quadrupole_coupling_size_MHz": 99.6, "highest_NQR_line_MHz": 16.6}, "C": {"Vzz_1e21_V_per_m2": 0.11, "asymmetry": 0.0}}}, "ground_state": {"method": "r²SCAN", "program": "dft", "energy_above_hull_meV_per_atom": 41, "magnetic_order": "none"}, "notes_on_the_results": {"notes": ["By Löwdin's projections, Ge's p orbital along the axis of Vzz holds 1.23 electrons, and the two across it 0.86 each on average. These counts move charge from anions to cations, so they compare only between sites with like neighbours, and to about 0.03 electron. In our tests such counts followed large changes of a gradient, but not always those of about 10%."]}, "run_times": {"this_property": ["r²SCAN single point with electric field gradients (8 atoms, 3,456 k-points): 14 s on 16 vCPUs (AMD EPYC).", "r²SCAN single point with electric field gradients (8 atoms, 1,805 k-points): 25 s on 4 vCPUs (AMD EPYC).", "r²SCAN single point (8 atoms, 900 k-points): 19 s on 4 vCPUs (AMD EPYC).", "Together these used 6.7 vCPU-minutes."]}}